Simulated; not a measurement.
{"formula": "Y2ScNi", "space_group": "Pnma", "property": "electric field gradients and quadrupole couplings", "method": {"name": "r²SCAN", "program": "our DFT code", "known_error": "In our tests on 74 crystals, 83 quadrupole couplings of various elements lay typically 10% from the measured ones, and within 25% four times in five, though small ones can be far off."}, "notes": ["The gradients are for atoms at rest. Vzz is the tensor's principal value of largest size. A coupling is the size of eQVzz/h, for the isotope's tabulated quadrupole moment Q (Stone, IAEA, INDC(NDS)-0833, 2021).", "The gradient at Ni is less sure than the known error says. In our repeats of gradients over 0.3 × 10²¹ V/m² that passed our other checks, our DFT code's and VASP's sizes differed by over a quarter at 17 of 48 sites of Ni and 12 of 44 of Ir, against 4% of all others."], "caution": "Some of these results are doubtful; see the notes after them.", "structure": {"cell": {"a": 6.675, "b": 9.362, "c": 6.257}, "sites": [["Y", "8d", 0.1869, 0.0658, 0.1846], ["Sc", "4c", 0.0445, 0.25, 0.6421], ["Ni", "4c", 0.3973, 0.25, 0.4798]], "relaxed_in": "r²SCAN", "starting_structure": "a calculated one from the Alexandria database"}, "values": {"sites": {"Y": {"Vzz_1e21_V_per_m2": -5.45, "asymmetry": 0.21}, "Sc": {"Vzz_1e21_V_per_m2": -2.64, "asymmetry": 0.19, "Vzz_axis": "at 14° to its shortest bond (to Ni)", "isotope": "45Sc", "quadrupole_coupling_size_MHz": 14.0, "highest_NQR_line_MHz": 3.0}, "Ni": {"Vzz_1e21_V_per_m2": -5.42, "asymmetry": 0.75, "isotope": "61Ni", "quadrupole_coupling_size_MHz": 21.2, "highest_NQR_line_MHz": 11.6}}}, "ground_state": {"method": "r²SCAN", "program": "our DFT code", "energy_above_hull_meV_per_atom": 35, "magnetic_order": "none"}, "notes_on_the_results": {"notes": ["At Y and Ni, a coarser mesh of k-points may change the gradient by up to a quarter, or by 0.04 × 10²¹ V/m² where it is small."]}, "run_times": {"this_property": ["Our DFT code, r²SCAN single point with electric field gradients, 2 runs (16 atoms): 10 s (240 k-points) and 33 s (490 k-points) on 16 vCPUs (AMD EPYC)."]}}